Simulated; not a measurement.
{"formula": "AgAlS2", "space_group": "I-42d", "property": "the band gap in the modified Becke–Johnson potential, a semilocal stand-in for a hybrid", "method": {"name": "the mBJ potential, starting from the crystal as relaxed in r²SCAN", "program": "VASP 6.6.1", "run_in": "mBJ", "in_general": "Tran and Blaha's potential (2009) is made for gaps. It is self-consistent on the ground state's structure and magnetic order, without spin–orbit coupling. In our tests against measured gaps, it erred by 0.2 eV without bias for 29 common s–p semiconductors, where r²SCAN was 0.55 too low. mBJ averaged 0.7 too low for wide-gap insulators, 0.4 for empty d shells and 1.3 for copper(I). Open d shells can be far off. VASP gives the potential and its levels, and our own scripts find the band edges.", "caveats": ["The authors of mBJ fitted its two parameters to the measured band gaps of 23 solids, and this crystal may have been among them."]}, "structure": {"cell": {"a": 5.732, "c": 10.34}, "sites": [["Ag", "4a", 0, 0, 0], ["Al", "4b", 0, 0, 0.5], ["S", "8d", 0.2953, 0.25, 0.125]], "relaxed_in": "r²SCAN", "starting_structure": "a measured one from the Crystallography Open Database"}, "values": {"band_gap_in_mBJ_in_eV": 3.16, "excess_of_the_least_direct_gap_over_the_band_gap_in_mBJ_in_eV": 0.07}, "notes_on_the_results": {"notes": ["Band gap in mBJ, by VASP, on the structure that r²SCAN gave: 3.16 eV, indirect, from a point near k = (0.56, 0, 0) to Γ. The least direct gap is 3.23 eV, at Γ. Here k is in the reciprocal axes of the conventional cell.", "The potential's strength c, which follows from the cell's mean of |∇ρ|/ρ, is 1.26. Becke and Johnson's own potential has c = 1.", "Band gap in r²SCAN itself, by our DFT code in the ground state: 2.50 eV, indirect, from a point near k = (0.57, 0, 0) to Γ."]}, "run_times": {"this_calculation": ["VASP, mBJ ground state and band-edge search (8 atoms, 75 k-points): 93 s on 16 vCPUs (AMD EPYC)."]}}